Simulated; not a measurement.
{"formula": "PbGaIO6", "space_group": "P312", "property": "spin–orbit splittings at the band edges", "method": {"name": "r²SCAN with spin–orbit coupling", "program": "dft", "known_error": "In our tests on 11 semiconductors with no atom heavier than tellurium, r²SCAN's split-off energies were typically 5% under the measured ones (in Carrier and Wei, arXiv:cond-mat/0403409), while its gaps are usually too narrow, and its spin splittings have had only one test against measurement (Sakano et al., arXiv:1205.3005)."}, "notes": ["The bands, and so the gap, were made self-consistent with spin–orbit coupling, with no atom moved.", "Coordinates of k are in the reciprocal axes of the conventional cell.", "The remaining notes are on the crystal's structure and ground state.", "The gap in r²SCAN is typically 20 to 30% too narrow, by our tests."], "values": {"r²SCAN_gap_without_the_coupling_eV": 2.32, "r²SCAN_gap_with_the_coupling_eV": 2.22, "valence_top_at": "near k = (0.66, −0.33, 0.17)", "conduction_bottom_at": "near k = (0.01, 0, 0.5)", "valence_spin_splitting_meV": 2, "conduction_spin_splitting_meV": 8, "conduction_spin_splitting_coefficient_α_eV_Å": 0.28}, "structure": {"cell": {"a": 5.153, "c": 5.437}, "sites": [["Pb", "1a", 0, 0, 0], ["Ga", "1d", "1/3", "2/3", 0.5], ["I", "1f", "2/3", "1/3", 0.5], ["O", "6l", 0.3861, 0.0137, 0.6976]], "relaxed_in": "r²SCAN", "starting_structure": "a calculated one from the Alexandria database"}, "ground_state": {"method": "r²SCAN", "program": "dft", "energy_above_hull_meV_per_atom": 0, "magnetic_order": "none"}, "notes_on_the_results": {"notes": ["Without the coupling, neither edge is a threefold level that lies clear of the other bands, so no split-off energy is given.", "Spins at the valence edge: the band's two branches lie 2.0 meV apart. The edge is a valley away from the k-points at which time reversal makes them meet, so it has no linear coefficient.", "Spins at the conduction edge: the band's two branches lie 8.3 meV apart. The edge lies 0.015 Å⁻¹ from A, where time reversal makes them meet, and 2.5 meV lower than the band there. Near A they part by 2αk, with a linear coefficient α of 0.28 eV Å across [0 0 1] and next to nothing along it. The spins point towards the point or away from it, in a radial pattern, one way where k lies along [0 0 1] and the other way where it lies across that. Their component along any one axis makes up at most 50% of their squared length, with each direction of k weighted by its splitting squared. Rashba's pattern makes up 0% of the spins' squared length, with the same weights."]}, "run_times": {"this_property": ["r²SCAN+SOC single point with band energies (9 atoms, 81 k-points, with a search for the band edges over many further k-points): 13 s on 16 vCPUs (Intel Xeon)."]}}